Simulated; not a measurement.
{"formula": "ScIr2", "space_group": "Fd-3m", "property": "relaxed structure and ground state", "method": {"name": "AM05", "program": "VASP 6.6.1", "in_general": "The crystal is relaxed with density functional theory in VASP, a plane-wave PAW code, using AM05, a GGA functional, with spin. DFT starts from a learned potential's guess (PET-MAD or PET-OMat) where that lies near the starting structure, and from the starting structure too where the guess goes far. A few collinear magnetic orders are tried wherever a moment survives, and the relaxation keeps the starting symmetry unless such an order lowers it. All this is at 0 K, for perfectly ordered crystals, without zero-point energy, spin–orbit coupling, a Hubbard U or long-range dispersion forces. VASP gives the energies, forces and stresses, and our own optimiser moves the atoms and the cell, with the stress corrected for the finite cutoff."}, "values": {"volume_Å3_per_atom": 16.29, "density_g_per_cm3": 14.59, "formation_energy_eV_per_atom": -0.698, "band_gap_eV": 0.0, "magnetic_order": "none"}, "structure": {"origin_choice": 2, "cell": {"a": 7.311}, "sites": [["Sc", "8a", 0.125, 0.125, 0.125], ["Ir", "16d", 0.5, 0.5, 0.5]], "relaxed_in": "AM05", "starting_structure": "a measured one from the Crystallography Open Database", "before_relaxation": {"space_group": "Fd-3m", "origin_choice": 2, "cell": {"a": 7.348}, "sites": [["Sc", "8a", 0.125, 0.125, 0.125], ["Ir", "16d", 0.5, 0.5, 0.5]]}}, "measured": ["Measured at an unlisted temperature: a = 7.348 Å (Compton and Matthias, Acta Crystallographica 12, 651, 1959; COD 2310175). The relaxed volume is 1.5% smaller."], "notes_on_the_results": {"notes": ["Relaxed ScIr₂: space group Fd-3m, 6 atoms in the primitive cell, 16.29 Å³ per atom, 14.59 g/cm³", "Neighbours: Sc has 12 Ir at 3.03 Å and 4 Sc at 3.17 Å. Ir has 6 Ir at 2.58 Å and 6 Sc at 3.03 Å [icosahedron].", "Formation energy: −0.698 eV per atom, from hcp Sc (space group P6_3/mmc) and fcc Ir (space group Fm-3m).", "Magnetism: no moments. No lower state came from starting with parallel or opposed spins.", "Band gap (AM05): none, so it is a metal. The density of states at the Fermi level, averaged over about 0.1 eV, is 0.62 per eV per atom."]}, "run_times": {"this_calculation": ["VASP, AM05 single point, 9 runs: from 12 s (6 atoms, 6×6×6 k-mesh, light settings) to 2.5 min (12 atoms, 108 k-points, spin-polarised, light settings) on 16 vCPUs (AMD EPYC), summing to 7.2 min.", "The learned potential PET-OMat, finite-difference Hessian to precondition DFT's relaxation (6 atoms): 12 s on 4 vCPUs (AMD EPYC).", "VASP, AM05 relaxation (6 atoms, 6×6×6 k-mesh, 3 steps): 64 s on 16 vCPUs (AMD EPYC).", "VASP, AM05 single point with band energies (6 atoms, 8×8×8 k-mesh, bands at 51 k-points): 62 s on 16 vCPUs (AMD EPYC).", "Together these used 2.5 vCPU-hours."]}}